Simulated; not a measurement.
{"formula": "FeNi2", "space_group": "C2/m", "property": "orbital make-up of the electronic states", "method": {"name": "r²SCAN, with Löwdin's projections of the states", "program": "our DFT code", "known_error": "In our tests on 61 crystals, our DFT code and VASP agreed within 0.05 eV on a centre and 1 point on a share nine times in ten, but another choice of orbitals often changes a share by 10 to 60% of itself, and typically moves a centre by 0.1 eV, or by 0.3 for an early metal's d and 0.7 for a metal's p."}, "notes": ["Our DFT code projects the states on free atoms' orbitals, made orthogonal by Löwdin's method, and our own script averages over energy, so counts and shares are approximate.", "A shell's centre is the mean energy of the middle 80% of its filled states, over all its element's atoms, and its marks are the means around their 10% and 90% points. Its count includes its share of the bonds, so a formally empty shell has one too.", "Energies are from the Fermi level, and states are counted down to −12 eV. A shell may have gaps between its marks, so its centre is a mean and needn't be a level. Weight in a distant band can pull a mark far out, and the centre too.", "Densities of states are of both spins, and are converged to about 5%, except beside narrow peaks and in dips. Those at the Fermi level are averaged over about 0.1 eV, so beside a steep edge they take in its tail.", "The rest of the states lies in shells that aren't named, such as most elements' outer s, or in no orbital, as between the atoms. Most metals' empty p shells aren't projected on, so their neighbours' counts and shares take in part of that weight.", "The remaining notes are on the crystal's structure and ground state.", "r²SCAN puts the magnetic metals Cr, Fe and Co too low in energy beside many of their compounds, so one that has been made can seem unstable, most of all where that element is among its competing phases.", "r²SCAN can give a metal moments that are too large, or that the real one lacks, and can choose the wrong order."], "values": {"filled_shells": {"Fe 3d": {"electrons_per_atom": 6.6, "centre_eV": -3.36, "lower_mark_eV": -5.3, "upper_mark_eV": -1.2}, "Ni 3d": {"electrons_per_atom": 8.8, "centre_eV": -2.4, "lower_mark_eV": -4.3, "upper_mark_eV": -0.9}}, "states_at_the_fermi_level_per_eV_per_atom": 0.73, "mean_states_per_eV_per_atom_in_ranges_from_the_fermi_level": {"−1.5 to 0 eV": 1.31, "−0.3 to 0 eV": 0.66, "0 to 0.3 eV": 0.85, "0 to 1.5 eV": 0.83}, "shares_at_the_fermi_level_percent": {"Ni 3d": 56, "Fe 3d": 30, "the rest": 14}, "states_at_the_fermi_level_per_eV_per_atom_of_its_element": {"Fe 3d": 0.65, "Ni 3d": 0.61}}, "structure": {"cell": {"a": 8.005, "b": 3.504, "c": 5.002, "beta": 109.93}, "sites": [["Fe", "4i", 0.1669, 0, 0.0943], ["Ni", "4i", 0.1666, 0, 0.5876], ["Ni", "4i", 0.4984, 0, 0.2494]], "relaxed_in": "r²SCAN", "starting_structure": "a calculated one from the Alexandria database"}, "ground_state": {"method": "r²SCAN", "program": "our DFT code", "energy_above_hull_meV_per_atom": 62, "magnetic_order": "ferromagnetic"}, "notes_on_the_results": {"notes": ["Within 1.5 eV of the Fermi level the density of states, per eV and atom and averaged over about 0.1 eV, is highest (2.96) at −1.35 eV. Within 1.5 eV of the Fermi level it is lowest (0.61) at +0.85 eV.", "The remaining notes are on the crystal's structure and ground state.", "Another structure of this formula, one from Alexandria in space group I4_1/amd, lies 46 meV per atom below the crystal."]}, "run_times": {"this_property": ["Our DFT code, r²SCAN single point with density of states (6 atoms, 968 k-points, 6,174-point k-mesh for the density of states, spin-polarised): 81 s on 16 vCPUs (AMD EPYC)."]}}